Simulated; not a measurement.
{"molecule": "GeMe3(OH)", "what": "The cross section and rate for the ionisation of hydroxytrimethylgermane by electrons, with its polarisability, in the gas", "formula": "C3H10GeO", "ligands": {"Me": "methyl", "OH": "hydroxo"}, "about": "Each species is calculated as one molecule in vacuum, in its lowest form found. Molecules are chosen to fill series, and some have never been made.", "series": ["The ions of MMe3(OH), in the gas", "The ions of Ge(OH)X3, in the gas", "The ions of GeMe3X, in the gas", "The ions of GeMeₙ(OH), in the gas", "The ions of GeMe₄₋ₙ(OH)ₙ, in the gas"], "method": {"structure": "The lowest form found of the neutral, a singlet, from starts that the learned potential OrbMol-v2 proposed. It was relaxed in ωB97X-D3(BJ), in PySCF.", "cross_section": "The binary-encounter-Bethe (BEB) model of Kim and Rudd (Phys. Rev. A 50, 3954), a formula with no fitted constant, on the binding and kinetic energies of Hartree–Fock orbitals from PySCF 2.15.1. Those are in def2-TZVP. The level with the largest share (92%) of the orbital that ωB97X-D3(BJ)'s ion lacks is moved to ωB97M-V's vertical ionisation energy, as is any that lies above that, and the others keep Hartree–Fock's energies, which are often too deep. The rates depend strongly on those levels, so they're rougher than the peak. It's the total over all the ions that a collision gives, but leaves out excitation followed by autoionisation. Orbitals of like energies are listed together. Atoms beyond Ne have that basis uncontracted, and SBKJC core potentials, after Huo and Kim (Chem. Phys. Lett. 319, 576). Ionisation from those cores is left out.", "on_G₀W₀'s_levels": "The same sum, on ωB97X-D3(BJ)'s orbitals in that basis, with their binding energies from PySCF's G₀W₀ (density-fitted, by analytic continuation), and with no level moved. Each estimates a band of the photoelectron spectrum, without spin–orbit coupling, though beyond about 20 eV a real band often breaks up into satellites. Levels that DFT puts deeper than 40 eV only keep DFT's energies, and are marked so. A level's make-up is Löwdin's, in the free atoms' orbitals.", "dipole_and_polarisability": "ωB97M-V without its VV10 term, in PySCF, with all electrons in x2c-TZVPPall and diffuse functions. The polarisability is the electronic part alone, from the dipole in small static fields."}, "checks_against_measurements": ["On 13 measured peak cross sections of main-group molecules (etchants, CO2 and halides of Si, Ga, Ge and Sn), BEB on Hartree–Fock's levels is off by a mean of 1.54 Å² (20.6%), and it misses the limits that were set beforehand (20% in values, 50% in their differences, and 85% of those with the right sign). Its mean signed error is -9.8%, and its largest is 3.71 Å². Its differences between related molecules are 38% off, and 10 of the 11 that are clearly not zero have the right sign. On those 13, BEB on G₀W₀'s levels is off by 22.7%, and misses the limits too. On 7 more (alcohols, oxides of nitrogen and C2H2), which are too few to judge, the two are off by 12.5% and 20.6%, or 16.1% and 19.5% with a rough value for SiMe4.", "The rates, and the cross sections away from the peak, aren't checked.", "On 240 measured photoelectron bands up to 20 eV, of 50 small closed-shell molecules with no metal (matched in order), G₀W₀ is off by a mean of 0.24 eV (1.6%) and at most 1.0 eV, which passes the limit of 3% that was set beforehand. On 58 measured first bands of closed shells, many with heavy atoms, G₀W₀ is off by a mean of 0.15 eV (1.3%) and at most 0.5 eV, which passes the limit of 3% that was set beforehand. Radicals' aren't checked.", "On 16 measured polarisabilities (of hydrides, halides, three metallocenes and OsO4), ωB97M-V is off by a mean of 0.31 Å³ (3.6%), which passes the limit of 6% that was set beforehand, as do its trends. It had no case like this one, so this counts as unchecked."], "vertical_ionisation_energy_eV": {"ωB97M-V": 9.93, "PBE0-D3(BJ)": 9.64, "r²SCAN-D4": 9.43, "B2GP-PLYP-D3(BJ)": 10.06, "CCSD(T)": 10.08}, "Hartree–Fock_orbitals_[binding_eV,kinetic_eV,electrons]": [[11.1, 34.4, 2, "moved to the ionisation energy"], [11.3, 29.5, 2], [13.2, 48.9, 4], [14.7, 27.0, 4], [15.1, 26.5, 4], [15.4, 25.5, 4], [16.4, 36.7, 2], [18.8, 35.3, 2], [25.1, 32.9, 4], [26.2, 29.2, 2], [35.1, 70.5, 2], [305.1, 435.9, 6], [558.5, 794.5, 2]], "BEB_cross_section_Å²": {"10 eV": 0.00805, "12 eV": 0.34, "15 eV": 1.24, "20 eV": 4.34, "30 eV": 8.9, "50 eV": 12.7, "70 eV": 13.6, "100 eV": 13.3, "200 eV": 10.5, "500 eV": 6.18, "1000 eV": 3.74}, "its_peak": {"eV": 76, "Å²": 13.6}, "BEB_rate_coefficient_for_Maxwellian_electrons_m³_per_s": {"kT = 2 eV": {"value": 2.2e-16, "with_the_methods'_highest_and_lowest_ionisation_energies": [2.1e-16, 2.7e-16]}, "kT = 3 eV": {"value": 2.1e-15, "with_the_methods'_highest_and_lowest_ionisation_energies": [2e-15, 2.3e-15]}, "kT = 5 eV": {"value": 1.5e-14, "with_the_methods'_highest_and_lowest_ionisation_energies": [1.5e-14, 1.6e-14]}, "kT = 10 eV": {"value": 8.7e-14, "with_the_methods'_highest_and_lowest_ionisation_energies": [8.6e-14, 8.9e-14]}}, "on_G₀W₀'s_levels": {"G₀W₀_levels_[binding_eV,kinetic_eV,electrons,make-up]": [[10.3, 44.1, 2, "44% C 2p, 41% O 2p"], [10.7, 33.4, 2, "61% C 2p"], [11.9, 43.2, 2, "52% O 2p, 27% C 2p"], [12.0, 48.3, 2, "62% O 2p, 21% C 2p"], [14.0, 27.7, 6, "57% C 2p, 37% H 1s"], [14.3, 29.1, 2, "53% C 2p, 33% H 1s"], [14.5, 25.3, 4, "56% C 2p, 32% H 1s"], [15.2, 34.5, 2, "36% C 2p, 27% O 2p"], [17.4, 33.6, 2, "38% O 2p, 23% C 2p"], [22.2, 33.8, 4, "51% C 2s, 38% H 1s"], [23.1, 29.4, 2, "48% C 2s, 32% H 1s"], [30.1, 70.5, 2, "71% O 2s"], [279.2, 435.5, 6, "99% C 1s", "DFT's"], [522.1, 793.9, 2, "100% O 1s", "DFT's"]], "BEB_cross_section_Å²": {"12 eV": 0.33, "15 eV": 1.67, "20 eV": 5.2, "30 eV": 10.2, "50 eV": 14.2, "70 eV": 15.0, "100 eV": 14.6, "200 eV": 11.5, "500 eV": 6.71, "1000 eV": 4.05}, "its_peak": {"eV": 73, "Å²": 15.1}, "BEB_rate_coefficient_for_Maxwellian_electrons_m³_per_s": {"kT = 2 eV": 2.6e-16, "kT = 3 eV": 2.5e-15, "kT = 5 eV": 1.8e-14, "kT = 10 eV": 1e-13}, "agreement": "Its first level, at 10.26 eV, is 3% above ωB97M-V's vertical ionisation energy. Its peak is 11% above that on Hartree–Fock's levels, and its rate at kT = 3 eV is 20% above theirs."}, "in_ωB97M-V": {"dipole_moment_D": 1.81, "mean_polarisability_Å³": 10.9}, "atoms_in_ωB97X-D3(BJ)_Å": "Ge 0.000 0.000 0.000; C 0.267 0.062 1.919; H -0.626 -0.314 2.438; H 1.125 -0.565 2.203; H 0.460 1.093 2.253; C 1.582 0.566 -0.987; H 1.811 1.622 -0.777; H 1.425 0.459 -2.071; H 2.451 -0.044 -0.699; C -1.561 1.021 -0.564; H -2.460 0.667 -0.038; H -1.424 2.091 -0.341; H -1.726 0.916 -1.647; O -0.297 -1.743 -0.328; H -0.447 -1.927 -1.261", "run_times": ["ωB97X-D3(BJ) relaxations of a neutral species, with its vibrations, and its single points in four functionals and with spin–orbit coupling, and its ions at that structure, its Hartree–Fock orbitals and its dipole in small fields, in PySCF (15 atoms): 660 s on 4 vCPUs (AMD EPYC).", "ωB97X-D3(BJ) single points of a neutral and its cation, with the neutral's Hartree–Fock orbitals and G0W0 levels, in PySCF (15 atoms): 93 s on 4 vCPUs (Intel Xeon)."]}